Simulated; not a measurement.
{"formula": "NaInP2O7", "space_group": "P2_1/c", "property": "spin–orbit splittings at the band edges", "method": {"name": "r²SCAN with spin–orbit coupling", "program": "dft", "known_error": "In our tests on 11 semiconductors with no atom heavier than tellurium, r²SCAN's split-off energies were typically 5% under the measured ones (in Carrier and Wei, arXiv:cond-mat/0403409), while its gaps are usually too narrow, and its spin splittings have had only one test against measurement (Sakano et al., arXiv:1205.3005)."}, "notes": ["The bands, and so the gap, were made self-consistent with spin–orbit coupling, with no atom moved.", "The crystal has an inversion, which with time reversal keeps every level twofold, so no band's spins are split.", "The remaining notes are on the crystal's structure and ground state.", "The gap in r²SCAN is typically 20 to 30% too narrow, by our tests."], "values": {"r²SCAN_gap_without_the_coupling_eV": 4.78, "r²SCAN_gap_with_the_coupling_eV": 4.78, "valence_top_at": "Γ", "conduction_bottom_at": "Γ", "valence_spin_splitting_meV": 0, "valence_spin_splitting_coefficient_α_eV_Å": 0, "conduction_spin_splitting_meV": 0, "conduction_spin_splitting_coefficient_α_eV_Å": 0}, "structure": {"cell": {"a": 7.51, "b": 8.166, "c": 9.863, "beta": 112.19}, "sites": [["Na", "4e", 0.2163, 0.0199, 0.215], ["In", "4e", 0.2458, 0.0037, 0.7498], ["P", "4e", 0.1727, 0.7169, 0.9532], ["P", "4e", 0.4253, 0.2481, 0.0386], ["O", "4e", 0.0405, 0.5881, 0.8573], ["O", "4e", 0.1237, 0.609, 0.3937], ["O", "4e", 0.2, 0.7134, 0.1138], ["O", "4e", 0.3216, 0.2246, 0.8747], ["O", "4e", 0.3233, 0.1284, 0.5954], ["O", "4e", 0.371, 0.6661, 0.9356], ["O", "4e", 0.4686, 0.0885, 0.1259]], "relaxed_in": "r²SCAN", "starting_structure": "a measured one from the Crystallography Open Database"}, "ground_state": {"method": "r²SCAN", "program": "dft", "energy_above_hull_meV_per_atom": 0, "magnetic_order": "none"}, "notes_on_the_results": {"notes": ["Without the coupling, neither edge is a threefold level that lies clear of the other bands, so no split-off energy is given."]}, "run_times": {"this_property": ["r²SCAN+SOC single point with band energies (44 atoms, 3×3×3 k-mesh, with a search for the band edges over many further k-points): 39 s on 16 vCPUs (AMD EPYC)."]}}